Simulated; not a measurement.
{"formula": "Y3Zr3IrTe2", "space_group": "P-62m", "property": "electric field gradients and quadrupole couplings", "method": {"name": "r²SCAN", "program": "dft", "known_error": "These runs use's own PAW data, which differ from the ground state's."}, "notes": ["The gradients are for atoms at rest. Vzz is the tensor's principal value of largest size. A coupling is the size of eQVzz/h, for the isotope's tabulated quadrupole moment Q (Stone, IAEA, INDC(NDS)-0833, 2021).", "Spin–orbit coupling is left out, which can move the gradients at and beside Ir and Te. In our tests it moved some heavy elements' by next to nothing, and Bi's in Bi₂Se₃ by over half."], "caution": "Some of these results are doubtful; see the notes after them.", "structure": {"cell": {"a": 8.09, "c": 3.886}, "sites": [["Y", "3f", 0.3991, 0, 0], ["Zr", "3g", 0.7649, 0, 0.5], ["Ir", "1a", 0, 0, 0], ["Te", "2d", "1/3", "2/3", 0.5]], "relaxed_in": "r²SCAN", "starting_structure": "a calculated one from the Open Quantum Materials Database"}, "values": {"sites": {"Y": {"Vzz_1e21_V_per_m2": -6.63, "asymmetry": 0.71}, "Zr": {"Vzz_1e21_V_per_m2": -6.48, "asymmetry": 0.56, "isotope": "91Zr", "quadrupole_coupling_size_MHz": 27.6, "highest_NQR_line_MHz": 7.84}, "Ir": {"Vzz_1e21_V_per_m2": 24.9, "asymmetry": 0.0, "Vzz_axis": "along c", "isotope": "191Ir", "quadrupole_coupling_size_MHz": 492, "highest_NQR_line_MHz": 246}, "Te": {"Vzz_1e21_V_per_m2": -13.2, "asymmetry": 0.0}}}, "ground_state": {"method": "r²SCAN", "program": "dft", "energy_above_hull_meV_per_atom": 70, "magnetic_order": "none"}, "notes_on_the_results": {"notes": ["By Löwdin's projections in the DFT code, Ir's d orbitals hold 7.89 electrons, and dxy + dx²−y² − (dxz + dyz)/2 − dz² is +0.13, with z along the axis of Vzz. These counts move charge from anions to cations, so they compare only between sites with like neighbours, and to about 0.03 electron. A positive imbalance makes Vzz more positive, but uneven p orbitals, which aren't counted, often outweigh it.", "The gradient at Ir is less sure than the known error says.", "At Y, Zr and Te, a coarser mesh of k-points may change the gradient by up to a quarter, or by 0.04 × 10²¹ V/m² where it is small."]}, "run_times": {"this_property": ["r²SCAN single point with electric field gradients (9 atoms, 2,100 k-points): 77 s on 4 vCPUs (Intel Xeon).", "r²SCAN single point with electric field gradients on a coarser k-mesh as a check (9 atoms, 1,024 k-points): 81 s on 4 vCPUs (Intel Xeon).", "r²SCAN single point (9 atoms, 468 k-points): 34 s on 4 vCPUs (AMD EPYC).", "Together these used 13 vCPU-minutes."]}}